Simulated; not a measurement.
{"formula": "BaSrCa2S4", "space_group": "Imma", "property": "electronic permittivity and Born charges", "method": {"name": "HSE06 perturbation theory, with the ions held, on the structure from r²SCAN+rVV10", "program": "dft", "known_error": "In our tests of HSE06 on 19 crystals without moments, the electronic permittivity was typically 2% from the measured one, and at worst 35% too low."}, "notes": ["The indices and the reflectance, at normal incidence, hold well below the gap and above the vibrations, and the polarisability is by Clausius and Mossotti's relation. A single permittivity is a mean over directions, and the single index and the reflectance follow from the mean electronic permittivity. The principal indices are listed lowest first, and the birefringence is their spread.", "Tensors have x along a and y in the plane of a and b, and a Born tensor is that of the atom at its site's listed position, with a row for each direction of the field. An element's sites are numbered in the structure's order.", "The structure's stability wasn't tested in HSE06.", "The remaining notes are on the crystal's structure and ground state.", "The gap in r²SCAN+rVV10 is typically 20 to 30% too narrow, by our tests."], "caution": "Some of these results are doubtful; see the notes after them.", "values": {"electronic_permittivity": 4.41, "refractive_index": 2.1, "principal_refractive_indices": [2.097, 2.099, 2.102], "birefringence": 0.005, "reflectance_below_the_gap": 0.126, "electronic_polarisability_Å3_per_formula_unit": 26.7, "electronic_permittivity_tensor": [[4.4, 0, 0], [0, 4.42, 0], [0, 0, 4.41]], "born_charges_e": [{"site": "Ba", "mean": 2.57, "tensor": [[2.51, 0, -0.07], [0, 2.65, 0], [-0.07, 0, 2.56]]}, {"site": "Sr", "mean": 2.38, "tensor": [[2.41, 0, 0], [0, 2.34, -0.07], [0, -0.07, 2.39]]}, {"site": "Ca1", "mean": 2.33, "tensor": [[2.28, 0, 0], [0, 2.37, 0.07], [0, 0.07, 2.34]]}, {"site": "Ca2", "mean": 2.32, "tensor": [[2.38, 0, 0.06], [0, 2.27, 0], [0.06, 0, 2.31]]}, {"site": "S1", "mean": -2.42, "tensor": [[-2.43, 0, 0], [0, -2.45, 0], [0, 0, -2.36]]}, {"site": "S2", "mean": -2.39, "tensor": [[-2.35, 0, 0], [0, -2.37, 0], [0, 0, -2.44]]}]}, "structure": {"cell": {"a": 8.392, "b": 8.426, "c": 11.894}, "sites": [["Ba", "4c", 0.25, 0.25, 0.25], ["Sr", "4a", 0, 0, 0], ["Ca", "4b", 0, 0, 0.5], ["Ca", "4d", 0.25, 0.25, 0.75], ["S", "8h", 0, 0.019, 0.7455], ["S", "8i", 0.2414, 0.25, 0.5092]], "relaxed_in": "r²SCAN+rVV10", "starting_structure": "a calculated one from the Alexandria database"}, "ground_state": {"method": "r²SCAN+rVV10", "program": "dft", "energy_above_hull_meV_per_atom": 42, "magnetic_order": "none"}, "notes_on_the_results": {"notes": ["Those differ slightly, which adds to the error of any difference between the runs, and can by itself fail a check.", "The field's k-mesh was a little too coarse. So HSE06's response is corrected by two thirds of the change that r²SCAN shows from that mesh to a converged one, since HSE06's electronic permittivity changed by about that share in our tests. Uncorrected, the mean electronic permittivity is 4.37."]}, "run_times": {"this_property": ["HSE06 single point (16 atoms, 16 k-points): 35 s on 16 vCPUs (Intel Xeon).", "HSE06 DFPT permittivity and Born charges with their ground state (16 atoms, 16 k-points): 12 min on 32 vCPUs (Intel Xeon).", "r²SCAN DFPT permittivity and Born charges with their ground state (16 atoms, 16 k-points): 35 s on 16 vCPUs (AMD EPYC).", "r²SCAN DFPT permittivity and Born charges with their ground state (16 atoms, 48 k-points, further k-points of its own for the field's response): 34 s on 16 vCPUs (Intel Xeon).", "Together these used 6.9 vCPU-hours."]}}